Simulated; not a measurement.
{"formula": "Ga3AlN4", "space_group": "P-43m", "property": "point defect", "of": {"defect": "interstitial N"}, "method": {"name": "HSE06 supercell at one k-point, with the atoms held where r²SCAN left them after a search in PBEsol, and corrected for its size", "program": "VASP 6.6.1, with our DFT code for the band gap and the permittivities, and pydefect 0.10.1 for the correction", "known_error": "This sort of defect wasn't checked systematically, but donors' levels deeper than 0.1 eV were 0.3 eV from measured ones on average, and anion vacancies' 0.5 eV."}, "notes": ["Each charge's spin was chosen in PBEsol, at a k-point that splits degenerate levels, so a higher one may be the true one. Only its likeliest places were calculated, so a lower one may have been missed. Only the nearest neighbours are listed, so longer bonds may be left out.", "The remaining notes are on the crystal's structure and ground state.", "The gap in r²SCAN is typically 20 to 30% too narrow, by our tests."], "caution": "Some of these results are doubtful; see the notes after them.", "values": {"host_band_gap_eV": 3.63, "stable_charges": [2, 1, 0, -1], "transition_levels": [{"charges": "+2/+1", "above_valence_band_eV": 0.4, "below_conduction_band_eV": 3.23}, {"charges": "+1/0", "above_valence_band_eV": 2.32, "below_conduction_band_eV": 1.31}, {"charges": "0/-1", "above_valence_band_eV": 2.68, "below_conduction_band_eV": 0.95}]}, "structure": {"cell": {"a": 4.466}, "sites": [["Ga", "3c", 0, 0.5, 0.5], ["Al", "1a", 0, 0, 0], ["N", "4e", 0.2447, 0.2447, 0.2447]], "relaxed_in": "r²SCAN", "starting_structure": "a calculated one from the Open Quantum Materials Database"}, "ground_state": {"method": "r²SCAN", "program": "our DFT code", "energy_above_hull_meV_per_atom": 12, "magnetic_order": "none"}, "notes_on_the_results": {"notes": ["Charges from +3 to −3 were calculated, in a supercell of 72 atoms whose images lie 10.0 Å apart. There, at one mean-value k-point, away from Γ, VASP relaxed 24 defect structures with PBEsol, and then, with r²SCAN, the best at each charge that the defect held. A relaxation stops, often at its first step in the second functional, once it is predicted to gain under 4 meV more in the first or 8 meV in the second, and that gain is counted. One that runs out of steps may have up to 50 meV left. The size correction (after Kumagai and Oba) uses a static permittivity of 9.4.", "VASP then ran HSE06 on five of the defect's structures and on the perfect cell, with the atoms held. Those are the states that were stable in r²SCAN or might become so, and the hybrid hasn't tested any other charge. The valence-band top is the perfect cell's highest level, moved by r²SCAN's step from its k-point to the true top, and the gap of 3.6 eV is HSE06's by our DFT code.", "As the Fermi level rises through the gap, the defect's charge goes from +2 to +1, then 0, then −1. (+2/+1) lies 0.40 eV above the valence-band top and 3.23 eV below the conduction-band bottom. (+1/0) lies 2.32 eV above the valence-band top and 1.31 eV below the conduction-band bottom. (0/−1) lies 2.68 eV above the valence-band top and 0.95 eV below the conduction-band bottom.", "Counting from the valence-band top, the study from r²SCAN's energies, in the same gap, has (+2/+1) at 0.52 eV; (+1/0) at 2.36 eV; (0/−1) at 2.69 eV.", "At a charge of −1, it has 1 N at 1.51 Å and 1 Ga at 1.81 Å, and one N atom has moved 0.8 Å away from it. At a charge of 0, with one unpaired electron and 80% of the atoms' spin on two N, it has 1 N at 1.38 Å. At a charge of +1, with two unpaired electrons and 78% of the atoms' spin on two N, it has 1 N at 1.29 Å. At a charge of +2, with one unpaired electron and 57% of the atoms' spin on one N, it has 1 N at 1.21 Å.", "At a charge of +3, HSE06 leaves a force of 1.9 eV/Å, net of any in the perfect cell, on an atom of a localised state that misses being stable by 0.21 eV, so that state might gain up to some tenths of an eV by relaxing.", "HSE06 often makes so wide a gap too narrow, by a few tenths of an eV or, in the widest, by over 2 eV, so levels may lie further from one edge or both than is given, and one just inside the true gap may be missed.", "The remaining notes are on the crystal's structure and ground state.", "Another structure of this formula, one from the Materials Project in space group Pm, lies 8 meV per atom below the crystal."]}, "run_times": {"this_property": ["Our DFT code, r²SCAN single point (8 atoms, 5×5×5 k-mesh): 5 s on 4 vCPUs (AMD EPYC).", "Our DFT code, HSE06 single point (8 atoms, 5×5×5 k-mesh): 6 s on 16 vCPUs (AMD EPYC).", "Our DFT code, r²SCAN single point with band energies (8 atoms, 256 k-points, bands at 4 k-points): 6 s on 4 vCPUs (AMD EPYC).", "Our DFT code, r²SCAN DFPT Γ-point phonons, permittivity and Born charges with their ground state (8 atoms, 256 k-points, further k-points of its own for the field's response): 11 s on 16 vCPUs (AMD EPYC).", "pydefect, finite-size charge corrections, 32 runs: 2 to 3 s each on 4 vCPUs (AMD EPYC), summing to 68 s.", "Its runs, timed or not, include those on the perfect crystal, and the semilocal search for the defect's structures."]}}